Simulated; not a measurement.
{"formula": "C14H12CuN2O8S2", "space_group": "P-1", "property": "magnetic ground state among collinear orders", "method": {"name": "r²SCAN+rVV10", "program": "dft", "known_error": "On insulators without a U in our tests, it told rightly whether a magnet has a net moment or is an antiferromagnet in 124 of 135, missed measured ordered moments by 0.4 μB on average, and gave an order to 9 of 22 that really have none. Its competing phases and elements may have used one too. Put on one zero, their energies agreed within 0.13 meV per atom in nine of ten, but about one magnetic run in fifty ended in another state."}, "notes": ["The moments are spins alone, and a site's is that within a sphere whose radius is about 0.4 of its atom's shortest bond.", "A label such as O1 counts that element's sites, in the structure's order.", "r²SCAN binds monovalent Cu in oxides too weakly against divalent Cu and the metal, by about 0.1 eV for each Cu atom in our test against measurement. So it makes Cu₂O unstable against CuO and Cu, though the real one is stable.", "Without a U, the gap in r²SCAN+rVV10 of a compound with moments on an open d shell can be several times too narrow."], "caution": "Some of these results are doubtful; see the notes after them.", "structure": {"cell": {"a": 4.892, "b": 7.911, "c": 10.329, "alpha": 96.57, "beta": 103.49, "gamma": 99.66}, "sites": [["N", "2i", 0.1969, 0.1186, 0.8709], ["H", "2i", 0.0025, 0.6845, 0.9819], ["H", "2i", 0.0905, 0.6374, 0.4789], ["H", "2i", 0.1978, 0.3693, 0.3675], ["H", "2i", 0.2719, 0.7747, 0.9286], ["H", "2i", 0.2744, 0.9246, 0.4272], ["H", "2i", 0.5054, 0.3882, 0.2093], ["Cu", "1a", 0, 0, 0], ["C", "2i", 0.2235, 0.6455, 0.4086], ["C", "2i", 0.2572, 0.2923, 0.8644], ["C", "2i", 0.2858, 0.4955, 0.3469], ["C", "2i", 0.3293, 0.809, 0.3817], ["C", "2i", 0.4371, 0.3334, 0.7705], ["C", "2i", 0.4576, 0.5046, 0.257], ["C", "2i", 0.4983, 0.8141, 0.2915], ["O", "2i", 0.0773, 0.7779, 0.9326], ["O", "2i", 0.0988, 0.9019, 0.6531], ["O", "2i", 0.1759, 0.4054, 0.9305], ["O", "2i", 0.4718, 0.0879, 0.1658], ["S", "2i", 0.325, 0.0061, 0.7624]], "relaxed_in": "r²SCAN+rVV10", "starting_structure": "a measured one from the Crystallography Open Database"}, "values": {"magnetic_order": "ferromagnetic", "kind_of_order_is_decided_in_this_method": false, "net_moment_μB_per_formula_unit": 1.0, "magnetisation_T": 0.031, "site_moments_μB": {"N": 0.04, "Cu": 0.71, "O1": 0.03}, "list_of_orders": [{"order": "spins opposed in none of the Cu–Cu pairs at 4.89 Å, none at 7.91 Å and all at 10.33 Å", "energy_meV_per_magnetic_atom": 0.0}, {"order": "parallel spins", "energy_meV_per_magnetic_atom": 0}, {"order": "spins opposed in none of the Cu–Cu pairs at 4.89 Å, all at 7.91 Å and none at 10.33 Å", "energy_meV_per_magnetic_atom": 0.0}, {"order": "spins opposed in none of the Cu–Cu pairs at 4.89 Å, all at 7.91 Å and all at 10.33 Å", "energy_meV_per_magnetic_atom": 0.0}, {"order": "spins opposed in all of the Cu–Cu pairs at 4.89 Å, none at 7.91 Å and all at 10.33 Å", "energy_meV_per_magnetic_atom": 0.1}]}, "ground_state": {"method": "r²SCAN+rVV10", "program": "dft", "energy_above_hull_meV_per_atom": 260}, "notes_on_the_results": {"notes": ["By their coarse meshes of k-points, the list's energies can be several meV off.", "The lowest orders that were compared lie within 1 meV per magnetic atom of each other, so in this method the crystal would order only below about 10 K, if at all, unless other pairs of spins couple more strongly.", "The magnetic order is undecided, since the lowest states are too close to rank with confidence. One of them has opposed spins and no net moment, and the values are for another.", "This is the lowest state found from nine collinear starts. The list's distances and energies, per Cu, are from rougher runs with fewer k-points, on the structure relaxed from parallel spins. With the full k-points, and relaxed only where that promised a gain, the best other state lies within 0.1 meV per Cu of it. In the rougher runs, an opposed order at +0.1 meV per Cu has a gap in r²SCAN+rVV10 that is 0.06 eV wider than parallel spins'. The list leaves out further states, from +0.1 up."]}}